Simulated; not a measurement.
{"formula": "Cs2ZnNiF6", "space_group": "R-3m", "property": "refractive index and optical absorption", "method": {"name": "r²SCAN+U by independent particles, moved to HSE06's gap, without excitons, local fields, phonons or spin–orbit coupling", "program": "dft", "known_error": "We have no test on magnets, and in our tests on 54 other crystals with direct gaps over 1.2 eV, it missed the refractive index measured below the gap by 3% on average."}, "notes": ["In a magnet one shift for all transitions is crude, and those within an ion's own shell, which colour many such crystals, are missing.", "The onsets share the error of HSE06's gap. In our tests on 44 magnetic insulators of 3d metals, HSE06 missed the measured gap, mostly an edge of absorption, by 0.7 eV on average, and was usually too wide.", "The remaining notes are on the crystal's structure and ground state.", "In our tests on five chlorides and bromides, the gap in r²SCAN with a U was up to 1.5 eV too narrow. We have tested no fluoride, whose gap may be several eV too narrow.", "r²SCAN+U can choose the wrong magnetic order, or give one to a crystal that really has none."], "structure": {"cell": {"a": 6.101, "c": 29.572}, "sites": [["Cs", "6c", 0, 0, 0.1282], ["Cs", "6c", 0, 0, 0.2871], ["Zn", "3a", 0, 0, 0], ["Zn", "3b", 0, 0, 0.5], ["Ni", "6c", 0, 0, 0.4074], ["F", "18h", 0.1429, 0.8571, 0.4542], ["F", "18h", 0.1655, 0.8345, 0.0391]], "relaxed_in": "r²SCAN+U (U = 2.4 eV on Ni)", "starting_structure": "a calculated one from the Alexandria database"}, "values": {"refractive_index_at_long_wavelengths": 1.57, "electronic_permittivity": 2.47, "refractive_index_at_589_nm": 1.58, "refractive_index_at_589_nm_by_polarisation": {"across c": 1.58, "along c": 1.59}, "birefringence_at_long_wavelengths": 0.006, "birefringence_at_589_nm": 0.006, "abbe_number": 77, "onset_of_direct_absorption_at_1_per_μm_eV": 6.42, "onset_above_band_gap_eV": 0.19, "onset_of_direct_absorption_at_10_per_μm_eV": 7.39, "direct_absorption_at_589_nm_per_μm": 0, "efficiency_of_an_ideal_solar_cell_0.5_μm_thick_by_direct_absorption_percent": 0.0}, "ground_state": {"method": "r²SCAN+U", "program": "dft", "energy_above_hull_meV_per_atom": 11, "magnetic_order": "antiferromagnetic"}, "notes_on_the_results": {"notes": ["Every transition is moved up by 1.21 eV, which makes the least direct gap 6.24 eV, as in HSE06. That is also its band gap, to within 0.02 eV.", "The transition across r²SCAN+U's least direct gap is forbidden or nearly so: its Kane energy 2|p|²/m is under 0.01 eV. The first transition at that point whose mean Kane energy is 1 eV or more lies 1.72 eV higher.", "The polarisations' onsets lie close together: their spread, from where one reaches 1 per μm to where all do, is 0.03 eV.", "Up to 13 eV, the mean ε₂, smoothed by 0.1 eV, has peaks of 0.22 at 6.7 eV, 0.60 at 7.6 eV, 0.86 at 8.5 eV and 1.4 at 10.1 eV."]}, "run_times": {"this_property": ["HSE06 single point with band energies (40 atoms, 12 k-points, bands at 8 k-points, spin-polarised): 2.7 min on 32 vCPUs (Intel Xeon).", "r²SCAN+U single point with independent-particle optics (40 atoms, 54 k-points, 330 bands, k·p interpolation between the k-points, spin-polarised): 2.0 min on 16 vCPUs (Intel Xeon).", "r²SCAN+U single point with independent-particle optics (40 atoms, 54 k-points, 1 k-point for the optics, 100 empty bands, spin-polarised): 2.6 min on 16 vCPUs (Intel Xeon).", "Together these used 2.7 vCPU-hours."]}}